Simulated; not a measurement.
{"formula": "BaAl4S7", "space_group": "Pmn2_1", "property": "point defect", "of": {"defect": "interstitial Al"}, "method": {"name": "DD-RSH-CAM supercell at one k-point, with the atoms held where r²SCAN left them after a search in PBEsol, and corrected for its size", "program": "VASP 6.6.1, with our DFT code for the band gap and the permittivities, and pydefect 0.10.1 for the correction", "known_error": "This sort of defect wasn't checked systematically, but donors' levels deeper than 0.1 eV were 0.4 eV from measured ones on average, and anion vacancies' 0.2 eV."}, "notes": ["Charges from +3 to +1 were calculated, in a supercell of 96 atoms whose images lie 12.5 Å apart. There, at one mean-value k-point, away from Γ, VASP relaxed eight defect structures with PBEsol, and then, with r²SCAN, the best at each charge that the defect held. A relaxation stops, often at its first step in the second functional, once it is predicted to gain under 4 meV more in the first or 8 meV in the second, and that gain is counted. One that runs out of steps may have up to 50 meV left. The size correction (after Kumagai and Oba) uses a static permittivity of 11.4 to 14.5 by axis.", "Each charge's spin was chosen at a k-point that splits degenerate levels, and in PBEsol unless another came close there, so a higher one may be the true one. Only its likeliest places were calculated, so a lower one may have been missed. Only the nearest neighbours are listed, so longer bonds may be left out.", "The remaining notes are on the crystal's structure and ground state.", "The gap in r²SCAN is typically 20 to 30% too narrow, by our tests."], "caution": "Some of these results are doubtful; see the notes after them.", "structure": {"cell": {"a": 14.908, "b": 6.253, "c": 5.924}, "sites": [["Ba", "2a", 0, 0.1566, 0], ["Al", "4b", 0.1194, 0.6711, 0.4009], ["Al", "4b", 0.2479, 0.1848, 0.4179], ["S", "2a", 0, 0.856, 0.5152], ["S", "4b", 0.1168, 0.3283, 0.5058], ["S", "4b", 0.1193, 0.6939, 0.0232], ["S", "4b", 0.2511, 0.1672, 0.0286]], "relaxed_in": "r²SCAN", "starting_structure": "a measured one from the Crystallography Open Database"}, "values": {"host_band_gap_eV": 4.92, "stable_charges": [3, 2, 1, 0], "further_charges_may_be_stable": true, "transition_levels": [{"charges": "+3/+2", "above_valence_band_eV": 1.54, "below_conduction_band_eV": 3.38}, {"charges": "+2/+1", "above_valence_band_eV": 2.44, "below_conduction_band_eV": 2.49}, {"charges": "+1/0", "above_valence_band_eV": null, "below_conduction_band_eV": null}]}, "ground_state": {"method": "r²SCAN", "program": "our DFT code", "energy_above_hull_meV_per_atom": 0, "magnetic_order": "none"}, "notes_on_the_results": {"notes": ["VASP then ran DD-RSH-CAM on three of the defect's structures and on the perfect cell, with the atoms held. Those are the states that were stable in r²SCAN or might become so, and the hybrid hasn't tested any other charge. The valence-band top is the perfect cell's highest level, moved by r²SCAN's step from its k-point to the true top, and the gap of 4.9 eV is DD-RSH-CAM's by our DFT code. DD-RSH-CAM's share of exact exchange falls from 100% at short range to 22% at long range, which is the inverse of the crystal's electronic permittivity, and is half way between at 0.4 Å.", "As the Fermi level rises through the gap, the defect's charge goes from +3 to +2, then +1, then 0. (+3/+2) lies 1.54 eV above the valence-band top and 3.38 eV below the conduction-band bottom. (+2/+1) lies 2.44 eV above the valence-band top and 2.49 eV below the conduction-band bottom. (+1/0) isn't settled: at a charge of 0, its electron might trap itself in so polar a crystal, and no distortion that would trap it was calculated. It isn't known whether the defect can turn negative.", "Counting from the valence-band top, the study from r²SCAN's energies, in HSE06's gap of 4.2 eV, has (+3/+2) at 1.18 eV; (+2/+1) at 2.19 eV; (+1/0) not settled. That puts (+3/+2) 2.97 eV and (+2/+1) 1.96 eV below HSE06's conduction-band bottom.", "At a charge of +3, it has 5 S at 2.21 to 2.60 Å. At a charge of +2, with one unpaired electron and 47% of the atoms' spin on one Al, it has 3 S at 2.27 to 2.39 Å. At a charge of +1, it has 3 S at 2.40 to 2.53 Å."]}, "run_times": {"this_property": ["Our DFT code, r²SCAN DFPT permittivity and Born charges with their ground state (24 atoms, 18 k-points, further k-points of its own for the field's response): 18 s on 16 vCPUs (AMD EPYC).", "Our DFT code, RPA@r²SCAN dielectric matrix at one q-point with its ground state (24 atoms, 2 k-points, 2,304 empty bands, 100 eV screening cutoff): 2.2 min on 16 vCPUs (AMD EPYC).", "Our DFT code, DD-RSH-CAM single point (24 atoms, 12 k-points): 2.4 min on 16 vCPUs (Intel Xeon).", "Our DFT code, DD-RSH-CAM's screened stand-in single point with band energies (24 atoms, 12 k-points, bands at 3 k-points): 2.4 min on 16 vCPUs (AMD EPYC).", "Our DFT code, r²SCAN single point (24 atoms, 18 k-points): 18 s on 4 vCPUs (AMD EPYC).", "Our DFT code, HSE06 single point with band energies (24 atoms, 12 k-points, bands at 3 k-points): 92 s on 16 vCPUs (AMD EPYC).", "Our DFT code, r²SCAN single point with band energies (24 atoms, 36 k-points, bands at 4 k-points): 26 s on 4 vCPUs (AMD EPYC).", "Our DFT code, r²SCAN DFPT Γ-point phonons, permittivity and Born charges with their ground state (24 atoms, 18 k-points, further k-points of its own for the field's response): 72 s on 16 vCPUs (AMD EPYC).", "Our DFT code, r²SCAN DFPT Γ-point phonons with their ground state (24 atoms, 72 k-points): 2.1 min on 16 vCPUs (AMD EPYC).", "pydefect, finite-size charge corrections, 14 runs: 2 to 4 s each on 4 vCPUs, summing to 40 s.", "Its runs, timed or not, include those on the perfect crystal, and the semilocal search for the defect's structures."]}}